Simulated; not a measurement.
{"formula": "Ba2PbO4", "space_group": "I4/mmm", "property": "band gap under pressure", "method": {"name": "r²SCAN, from cells of slightly less and more volume with the shape and atoms relaxed, at 0 K", "program": "dft", "known_error": "In our tests of r²SCAN on nine mostly stiff crystals without moments, the gap's dE/d ln V was on average 1.0 eV from the measured one and its dE/dP 7 meV per GPa, though a soft crystal's error per GPa can be many times that."}, "notes": ["The slopes leave out spin–orbit coupling, which can change them.", "The remaining notes are on the crystal's structure and ground state.", "The gap in r²SCAN is typically 20 to 30% too narrow, by our tests."], "caution": "The crystal's structure or ground state is in some doubt; see the notes after the results.", "values": {"gap_slope_with_pressure_meV_per_GPa": 29.8, "gap_slope_with_log_volume_eV": -2.88, "least_direct_gap_slope_with_log_volume_eV": -5.29, "hydrostatic_bulk_modulus_GPa": 96.7}, "structure": {"cell": {"a": 4.328, "c": 13.273}, "sites": [["Ba", "4e", 0, 0, 0.3555], ["Pb", "2a", 0, 0, 0], ["O", "4c", 0, 0.5, 0], ["O", "4e", 0, 0, 0.1625]], "relaxed_in": "r²SCAN", "starting_structure": "a measured one from the Crystallography Open Database"}, "ground_state": {"method": "r²SCAN", "program": "dft", "energy_above_hull_meV_per_atom": 0, "band_gap_eV": 1.75, "band_gap_with_spin_orbit_eV": 1.75, "magnetic_order": "none"}, "notes_on_the_results": {"notes": ["With 2% less and more volume (steps of 0.02 in ln V), and the shape and atoms relaxed, the pressure changes by +2.03 and −1.84 GPa, which is a bulk modulus of 96.7 GPa. Each 1% of volume changes a by 0.38% and c by 0.24%.", "The r²SCAN gap changes by +59 meV when squeezed and by −57 meV when stretched, so dE/d ln V is −2.88 eV and dE/dP is 29.8 meV per GPa.", "The least direct gap changes by +108 meV when squeezed and by −104 meV when stretched, so its dE/d ln V is −5.29 eV and its dE/dP is 54.7 meV per GPa.", "The remaining notes are on the crystal's structure and ground state.", "Learned potentials relaxed some other structures of this formula and put them higher, and DFT didn't calculate them, so one may still be lower."]}, "run_times": {"this_property": ["r²SCAN relaxation in a fixed cell, 5 runs (7 atoms, 288 k-points): from 10 s (1 step) to 15 s (4 steps) on 4 vCPUs (AMD EPYC), summing to 63 s.", "r²SCAN single point with band energies, 3 runs (7 atoms, 72 k-points, bands at 39 k-points): 7 to 8 s each on 4 vCPUs (AMD EPYC), summing to 22 s.", "Together these used 5.7 vCPU-minutes."]}}